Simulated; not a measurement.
{"series": "the reactions of one O vacancy (at O194, a vacancy of O) in a stack of amorphous Al₂O₃ on amorphous SiO₂, by the reagent", "what_changes": "the reagent", "about": "These values are gathered from the members' own records, and the series may have further members that aren't given here. A pair of members is compared in the methods that have both. The methods disagree on it if two put it in opposite orders, each by more than any stated margin, and it's otherwise too close to tell if one is within that margin. Signs are counted likewise. A percentage is null where the mean size is within the margin. Agreement between methods doesn't show that they're right.", "quantities": [{"quantity": "the barrier from the start, in eV", "methods_and_checks": [{"for": ["H that leaves", "a proton that strips its H"], "about": "Plane-wave PAW DFT, with waves that fade out about a cutoff of 510 eV and end at 561, the one k-point (¼, ¼, ¼) and 0.01 eV of Gaussian smearing. A learned potential proposed each route, and r²SCAN and HSE06 each relaxed its ends and its elastic band, unless a member's note says otherwise. The other hybrids are single points on HSE06's path, and the other functionals on r²SCAN's. Each member has its own lowest route, so the partner atoms can differ, as well as what the series changes. A route has a start and an end. Each is this route's own local minimum, with the reactants or the products side by side, and their lowest form can lie well under it. Against 10 measured activation energies of H₂'s reaction with dangling bonds and of the H's loss, with zero-point terms, HSE06 was 0.35 eV off on average (16% of their size). That missed our marks, but beat predicting no change between like cases. The others' mean misses were: HISS 0.36 eV (17%), r²SCAN 0.39 eV (18%). At the Si and Ge of a channel, its barriers counted from H₂ in the gas were on average 0.33 eV too low (21%), and its energies to free an H atom 0.48 eV too high (18%). Some of the measured barriers count from H₂ dissolved in the oxide, which could move that first error by 0.1 eV (6%) either way. Those are all in Si, SiGe, SiC or SiO₂, and no other material's, passivant's or step's energy was checked."}, {"for": ["H₂"], "about": "Plane-wave PAW DFT, with waves that fade out about a cutoff of 510 eV and end at 561, the one k-point (¼, ¼, ¼) and 0.01 eV of Gaussian smearing. A learned potential proposed each route, and r²SCAN and HSE06 each relaxed its ends and its elastic band, unless a member's note says otherwise. The other hybrids are single points on HSE06's path, and the other functionals on r²SCAN's. Each member has its own lowest route, so the partner atoms can differ, as well as what the series changes. A route has a start and an end. Each is this route's own local minimum, with the reactants or the products side by side, and their lowest form can lie well under it. A site alone was relaxed once from the clean stack's structure, with no search for lower forms. Against 10 measured activation energies of H₂'s reaction with dangling bonds and of the H's loss, with zero-point terms, HSE06 was 0.35 eV off on average (16% of their size). That missed our marks, but beat predicting no change between like cases. The others' mean misses were: HISS 0.36 eV (17%), r²SCAN 0.39 eV (18%). At the Si and Ge of a channel, its barriers counted from H₂ in the gas were on average 0.33 eV too low (21%), and its energies to free an H atom 0.48 eV too high (18%). Some of the measured barriers count from H₂ dissolved in the oxide, which could move that first error by 0.1 eV (6%) either way. Those are all in Si, SiGe, SiC or SiO₂, and no other material's, passivant's or step's energy was checked."}], "members": [{"member": "H that leaves", "note": "The step is H in the O vacancy → the vacancy + H on a nearby anion, in a cell of charge +1. In r²SCAN another route's end, with the products placed otherwise, lies 0.20 eV under this one's, so the barrier from there is that much higher.", "HSE06": 3.54, "HISS": 3.87, "r²SCAN": 3.56}, {"member": "H₂", "note": "The step is the O vacancy + H₂ → 2 H on its cations. The two paths differ in whether Al13–H236 changes, so some of the functionals' spread may come from that.", "HSE06": 0.33, "HISS": 0.41, "r²SCAN": 0.2, "r²SCAN+rVV10": 0.2, "RPBE": 0.27}, {"member": "a proton that strips its H", "note": "The step is H in the O vacancy + H on a nearby anion → the vacancy + H₂, in a cell of charge +2. In HSE06 and r²SCAN the end's H₂ is stretched, so it is bound to the site and not free.", "HSE06": 0.39, "HISS": 0.44, "r²SCAN": 0.3}], "agreement": {"margin": 0.05, "all methods": {"on_each_member's_sign": {"agree": 3, "disagree": 0}, "on_each_pair's_order": {"agree": 2, "disagree": 0, "too_close_to_tell": 1}}, "HISS against HSE06": {"on_each_member's_sign": {"agree": 3, "disagree": 0}, "on_each_pair's_order": {"agree": 2, "disagree": 0, "too_close_to_tell": 1}, "mean_difference": 0.153, "mean_absolute_difference_as_percent_of_the_mean_size": 10.8, "mean_absolute_difference_in_changes_between_members_as_percent_of_their_mean_size": 8.7}, "r²SCAN against HSE06": {"on_each_member's_sign": {"agree": 3, "disagree": 0}, "on_each_pair's_order": {"agree": 3, "disagree": 0}, "mean_difference": -0.0667, "mean_absolute_difference_as_percent_of_the_mean_size": 5.6, "mean_absolute_difference_in_changes_between_members_as_percent_of_their_mean_size": 4.7}}}, {"quantity": "the reverse barrier, in eV", "methods_and_checks": [{"for": ["H that leaves", "a proton that strips its H"], "about": "Plane-wave PAW DFT, with waves that fade out about a cutoff of 510 eV and end at 561, the one k-point (¼, ¼, ¼) and 0.01 eV of Gaussian smearing. A learned potential proposed each route, and r²SCAN and HSE06 each relaxed its ends and its elastic band, unless a member's note says otherwise. The other hybrids are single points on HSE06's path, and the other functionals on r²SCAN's. Each member has its own lowest route, so the partner atoms can differ, as well as what the series changes. A route has a start and an end. Each is this route's own local minimum, with the reactants or the products side by side, and their lowest form can lie well under it. Against 10 measured activation energies of H₂'s reaction with dangling bonds and of the H's loss, with zero-point terms, HSE06 was 0.35 eV off on average (16% of their size). That missed our marks, but beat predicting no change between like cases. The others' mean misses were: HISS 0.36 eV (17%), r²SCAN 0.39 eV (18%). At the Si and Ge of a channel, its barriers counted from H₂ in the gas were on average 0.33 eV too low (21%), and its energies to free an H atom 0.48 eV too high (18%). Some of the measured barriers count from H₂ dissolved in the oxide, which could move that first error by 0.1 eV (6%) either way. Those are all in Si, SiGe, SiC or SiO₂, and no other material's, passivant's or step's energy was checked."}, {"for": ["H₂"], "about": "Plane-wave PAW DFT, with waves that fade out about a cutoff of 510 eV and end at 561, the one k-point (¼, ¼, ¼) and 0.01 eV of Gaussian smearing. A learned potential proposed each route, and r²SCAN and HSE06 each relaxed its ends and its elastic band, unless a member's note says otherwise. The other hybrids are single points on HSE06's path, and the other functionals on r²SCAN's. Each member has its own lowest route, so the partner atoms can differ, as well as what the series changes. A route has a start and an end. Each is this route's own local minimum, with the reactants or the products side by side, and their lowest form can lie well under it. A site alone was relaxed once from the clean stack's structure, with no search for lower forms. Against 10 measured activation energies of H₂'s reaction with dangling bonds and of the H's loss, with zero-point terms, HSE06 was 0.35 eV off on average (16% of their size). That missed our marks, but beat predicting no change between like cases. The others' mean misses were: HISS 0.36 eV (17%), r²SCAN 0.39 eV (18%). At the Si and Ge of a channel, its barriers counted from H₂ in the gas were on average 0.33 eV too low (21%), and its energies to free an H atom 0.48 eV too high (18%). Some of the measured barriers count from H₂ dissolved in the oxide, which could move that first error by 0.1 eV (6%) either way. Those are all in Si, SiGe, SiC or SiO₂, and no other material's, passivant's or step's energy was checked."}], "members": [{"member": "H that leaves", "note": "The step is H in the O vacancy → the vacancy + H on a nearby anion, in a cell of charge +1. In r²SCAN another route's end, with the products placed otherwise, lies 0.20 eV under this one's, so the barrier from there is that much higher.", "HSE06": 0.6, "HISS": 0.65, "r²SCAN": 0.48}, {"member": "H₂", "note": "The step is the O vacancy + H₂ → 2 H on its cations. The two paths differ in whether Al13–H236 changes, so some of the functionals' spread may come from that.", "HSE06": 2.34, "HISS": 2.63, "r²SCAN": 2.34, "r²SCAN+rVV10": 2.33, "RPBE": 2.03}, {"member": "a proton that strips its H", "note": "The step is H in the O vacancy + H on a nearby anion → the vacancy + H₂, in a cell of charge +2. In HSE06 and r²SCAN the end's H₂ is stretched, so it is bound to the site and not free.", "HSE06": 0.08, "HISS": 0.13, "r²SCAN": 0.08}], "agreement": {"margin": 0.05, "all methods": {"on_each_member's_sign": {"agree": 3, "disagree": 0}, "on_each_pair's_order": {"agree": 3, "disagree": 0}}, "HISS against HSE06": {"on_each_member's_sign": {"agree": 3, "disagree": 0}, "on_each_pair's_order": {"agree": 3, "disagree": 0}, "mean_difference": 0.13, "mean_absolute_difference_as_percent_of_the_mean_size": 12.9, "mean_absolute_difference_in_changes_between_members_as_percent_of_their_mean_size": 10.6}, "r²SCAN against HSE06": {"on_each_member's_sign": {"agree": 3, "disagree": 0}, "on_each_pair's_order": {"agree": 3, "disagree": 0}, "mean_difference": -0.04, "mean_absolute_difference_as_percent_of_the_mean_size": 4.0, "mean_absolute_difference_in_changes_between_members_as_percent_of_their_mean_size": 5.3}}}, {"quantity": "the reaction energy, in eV", "methods_and_checks": [{"for": ["H that leaves", "a proton that strips its H"], "about": "Plane-wave PAW DFT, with waves that fade out about a cutoff of 510 eV and end at 561, the one k-point (¼, ¼, ¼) and 0.01 eV of Gaussian smearing. A learned potential proposed each route, and r²SCAN and HSE06 each relaxed its ends and its elastic band, unless a member's note says otherwise. The other hybrids are single points on HSE06's path, and the other functionals on r²SCAN's. Each member has its own lowest route, so the partner atoms can differ, as well as what the series changes. A route has a start and an end. Each is this route's own local minimum, with the reactants or the products side by side, and their lowest form can lie well under it. Against 10 measured activation energies of H₂'s reaction with dangling bonds and of the H's loss, with zero-point terms, HSE06 was 0.35 eV off on average (16% of their size). That missed our marks, but beat predicting no change between like cases. The others' mean misses were: HISS 0.36 eV (17%), r²SCAN 0.39 eV (18%). At the Si and Ge of a channel, its barriers counted from H₂ in the gas were on average 0.33 eV too low (21%), and its energies to free an H atom 0.48 eV too high (18%). Some of the measured barriers count from H₂ dissolved in the oxide, which could move that first error by 0.1 eV (6%) either way. Those are all in Si, SiGe, SiC or SiO₂, and no other material's, passivant's or step's energy was checked."}, {"for": ["H₂"], "about": "Plane-wave PAW DFT, with waves that fade out about a cutoff of 510 eV and end at 561, the one k-point (¼, ¼, ¼) and 0.01 eV of Gaussian smearing. A learned potential proposed each route, and r²SCAN and HSE06 each relaxed its ends and its elastic band, unless a member's note says otherwise. The other hybrids are single points on HSE06's path, and the other functionals on r²SCAN's. Each member has its own lowest route, so the partner atoms can differ, as well as what the series changes. A route has a start and an end. Each is this route's own local minimum, with the reactants or the products side by side, and their lowest form can lie well under it. A site alone was relaxed once from the clean stack's structure, with no search for lower forms. Against 10 measured activation energies of H₂'s reaction with dangling bonds and of the H's loss, with zero-point terms, HSE06 was 0.35 eV off on average (16% of their size). That missed our marks, but beat predicting no change between like cases. The others' mean misses were: HISS 0.36 eV (17%), r²SCAN 0.39 eV (18%). At the Si and Ge of a channel, its barriers counted from H₂ in the gas were on average 0.33 eV too low (21%), and its energies to free an H atom 0.48 eV too high (18%). Some of the measured barriers count from H₂ dissolved in the oxide, which could move that first error by 0.1 eV (6%) either way. Those are all in Si, SiGe, SiC or SiO₂, and no other material's, passivant's or step's energy was checked."}], "members": [{"member": "H that leaves", "note": "The step is H in the O vacancy → the vacancy + H on a nearby anion, in a cell of charge +1. In r²SCAN another route's end, with the products placed otherwise, lies 0.20 eV under this one's, so the barrier from there is that much higher.", "HSE06": 2.94, "HISS": 3.22, "r²SCAN": 3.08}, {"member": "H₂", "note": "The step is the O vacancy + H₂ → 2 H on its cations. The two paths differ in whether Al13–H236 changes, so some of the functionals' spread may come from that.", "HSE06": -2.01, "HISS": -2.22, "r²SCAN": -2.14, "r²SCAN+rVV10": -2.14, "RPBE": -1.76}, {"member": "a proton that strips its H", "note": "The step is H in the O vacancy + H on a nearby anion → the vacancy + H₂, in a cell of charge +2. In HSE06 and r²SCAN the end's H₂ is stretched, so it is bound to the site and not free.", "HSE06": 0.31, "HISS": 0.31, "r²SCAN": 0.23}], "agreement": {"margin": 0.05, "all methods": {"on_each_member's_sign": {"agree": 3, "disagree": 0}, "on_each_pair's_order": {"agree": 3, "disagree": 0}}, "HISS against HSE06": {"on_each_member's_sign": {"agree": 3, "disagree": 0}, "on_each_pair's_order": {"agree": 3, "disagree": 0}, "mean_difference": 0.0233, "mean_absolute_difference_as_percent_of_the_mean_size": 9.3, "mean_absolute_difference_in_changes_between_members_as_percent_of_their_mean_size": 9.9}, "r²SCAN against HSE06": {"on_each_member's_sign": {"agree": 3, "disagree": 0}, "on_each_pair's_order": {"agree": 3, "disagree": 0}, "mean_difference": -0.0233, "mean_absolute_difference_as_percent_of_the_mean_size": 6.7, "mean_absolute_difference_in_changes_between_members_as_percent_of_their_mean_size": 5.5}}}]}